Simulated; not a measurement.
{"formula": "NiS2O6", "space_group": "R3", "property": "band gap and magnetic moments under pressure", "method": {"name": "r²SCAN+U+rVV10 (U = 2.4 eV on Ni), from cells of slightly less and more volume with the shape and atoms relaxed, at 0 K", "program": "dft", "known_error": "In our tests of r²SCAN on nine mostly stiff crystals without moments, the gap's dE/d ln V was on average 1.0 eV from the measured one and its dE/dP 7 meV per GPa, though a soft crystal's error per GPa can be many times that, and those tests say nothing of a magnet's slopes."}, "notes": ["Its molecules, chains or layers are only weakly bound to one another, so the modulus, and any slope per GPa, is rough.", "The remaining notes are on the crystal's structure and ground state.", "In our tests on oxides of divalent Mn or Ni, the gap in r²SCAN with a U was mostly too narrow, by up to 1.8 eV.", "r²SCAN+U+rVV10 can choose the wrong magnetic order, or give one to a crystal that really has none."], "caution": "Some of these results are doubtful; see the notes after them.", "values": {"gap_slope_with_pressure_meV_per_GPa": -4.4, "gap_slope_with_log_volume_eV": 0.11, "least_direct_gap_slope_with_log_volume_eV": -0.14, "log_moment_slope_with_log_volume": -0.02, "hydrostatic_bulk_modulus_GPa": 24.9}, "structure": {"cell": {"a": 4.888, "c": 16.311}, "sites": [["Ni", "3a", 0, 0, 0], ["S", "3a", 0, 0, 0.27], ["S", "3a", 0, 0, 0.3977], ["O", "9b", 0.0621, 0.705, 0.9171], ["O", "9b", 0.0633, 0.3564, 0.0839]], "relaxed_in": "r²SCAN+U+rVV10 (U = 2.4 eV on Ni)", "starting_structure": "a calculated one from the Alexandria database"}, "ground_state": {"method": "r²SCAN+U+rVV10", "program": "dft", "energy_above_hull_meV_per_atom": 133, "band_gap_eV": 3.69, "magnetic_order": "antiferromagnetic"}, "notes_on_the_results": {"notes": ["With 2% less and more volume (steps of 0.02 in ln V), and the shape and atoms relaxed, in the same magnetic order, the pressure changes by +0.54 and −0.45 GPa, which is a bulk modulus of 24.9 GPa. Each 1% of volume changes a by 0.21% and c by 0.58%.", "The r²SCAN+U+rVV10 gap changes by −3 meV when squeezed and by +1 meV when stretched, so dE/d ln V is 0.11 eV and dE/dP is −4.4 meV per GPa. The two sides differ, so that slope is rough.", "The least direct gap changes by +2 meV when squeezed and by −4 meV when stretched, so its dE/d ln V is −0.14 eV and its dE/dP is 5.5 meV per GPa.", "The integral of the spin density's size, which is 0.22 μB per atom, changes by +0.04% when squeezed and by −0.04% when stretched, so d ln m/d ln V is −0.02.", "A slope of under 1 eV in the volume is within the method's error, so even its sign is unsure."]}, "run_times": {"this_property": ["r²SCAN+U+rVV10 relaxation in a fixed cell, 11 runs (18 atoms, 168 k-points, spin-polarised): from 31 s (2 steps) to 1.9 min (6 steps) on 16 vCPUs, summing to 11 min.", "r²SCAN+U+rVV10 single point with band energies, 3 runs (18 atoms, 168 k-points, bands at 97 k-points, spin-polarised): 40 to 44 s each on 16 vCPUs (AMD EPYC), summing to 2.1 min.", "Together these used 3.6 vCPU-hours."]}}